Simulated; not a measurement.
{"formula": "Rb3YNp2Te6", "space_group": "C2/m", "property": "band gap", "method": {"name": "HSE06, without phonons or spin–orbit coupling", "program": "dft", "known_error": "We have no test on such magnets, and in our tests on four magnetic dioxides of actinides HSE06 missed the measured gap by 0.3 eV on average."}, "notes": ["Whether the gap is direct is judged in the zone of the magnetic cell, which is twice as large as the crystal's primitive cell and folds its bands.", "Spin–orbit coupling, which is left out, splits a partly filled f shell, and may change this gap markedly.", "The remaining notes are on the crystal's structure and ground state.", "A partly filled 5f shell has several states in r²SCAN, and a calculation can end in one that is up to 0.1 eV per atom above the lowest, with another gap and another ranking of the magnetic orders.", "The ground state's moments on neptunium are the spins alone, without the orbital moments that spin–orbit coupling brings. The real moments on neptunium, and their order, may be quite different, or they may vanish.", "r²SCAN+rVV10 can choose the wrong magnetic order, or give one to a crystal that really has none."], "caution": "The crystal's structure or ground state is in some doubt; see the notes after the results.", "values": {"band_gap_eV": 1.77, "gap_type": "indirect", "least_direct_gap_eV": 1.9, "band_gap_with_spin_orbit_eV": null}, "structure": {"cell": {"a": 7.911, "b": 13.732, "c": 8.838, "beta": 107.47}, "sites": [["Rb", "2a", 0, 0, 0], ["Rb", "4g", 0, 0.3314, 0], ["Y", "2d", 0, 0.5, 0.5], ["Np", "4h", 0, 0.1662, 0.5], ["Te", "4i", 0.2411, 0, 0.7056], ["Te", "8j", 0.2316, 0.3365, 0.7047]], "relaxed_in": "r²SCAN+rVV10", "starting_structure": "a calculated one from the Alexandria database"}, "ground_state": {"method": "r²SCAN+rVV10", "program": "dft", "energy_above_hull_meV_per_atom": 2, "band_gap_eV": 1.2, "band_gap_with_spin_orbit_eV": 0.91, "magnetic_order": "antiferromagnetic"}, "notes_on_the_results": {"notes": ["HSE06 with spin–orbit coupling isn't set up here for magnets. The change that the coupling makes in r²SCAN+rVV10 would leave a gap of 1.48 eV, but what it does to this partly filled shell there needn't hold in HSE06.", "The remaining notes are on the crystal's structure and ground state.", "In its magnetic order, a distortion strains the crystal by up to 0.3%, which is averaged out in the structure that is given.", "The ground state's band edges weren't searched for again with spin–orbit coupling, so its gap with that may be too wide."]}, "run_times": {"this_property": ["HSE06 single point with band energies, 2 runs (24 atoms, 6 k-points, bands at 8 k-points, spin-polarised): 53 to 55 min each on 32 vCPUs (Intel Xeon).", "PBEsol+U single point, with its SCF unconverged (24 atoms, 4 k-points, spin-polarised): 3.1 min on 4 vCPUs (Intel Xeon).", "PBEsol+U single point, 2 runs (24 atoms, 4 k-points, spin-polarised): 35 s to 21 min each on 4 vCPUs (Intel Xeon).", "PBEsol+U search for the lowest filling of the orbitals (24 atoms, 4 k-points, spin-polarised, light settings): 18 min on 4 vCPUs (Intel Xeon).", "Together these used 60 vCPU-hours."]}}